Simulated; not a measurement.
{"formula": "Ag2GeSbTe4", "space_group": "P2/m", "property": "electric field gradients and quadrupole couplings", "method": {"name": "r²SCAN+rVV10", "program": "dft", "known_error": "In our tests on 74 crystals, 83 quadrupole couplings of various elements lay typically 10% from the measured ones, and within 25% four times in five, though small ones can be far off."}, "notes": ["The gradients are for atoms at rest. Vzz is the tensor's principal value of largest size. A coupling is the size of eQVzz/h, for the isotope's tabulated quadrupole moment Q (Stone, IAEA, INDC(NDS)-0833, 2021). A site's number counts its element's sites in the structure's order.", "Spin–orbit coupling is left out, which can move the gradients at and beside Sb and Te. In our tests it moved some heavy elements' by next to nothing, and Bi's in Bi₂Se₃ by over half."], "caution": "Some of these results are doubtful; see the notes after them.", "values": {"sites": {"Ag1": {"Vzz_1e21_V_per_m2": 0.44, "asymmetry": 0.85}, "Ag2": {"Vzz_1e21_V_per_m2": 0.58, "asymmetry": 0.28}, "Ge": {"Vzz_1e21_V_per_m2": 0.34, "asymmetry": 0.01, "isotope": "73Ge", "quadrupole_coupling_size_MHz": 1.63, "highest_NQR_line_MHz": 0.272}, "Sb": {"Vzz_1e21_V_per_m2": -1.17, "asymmetry": 0.73, "Vzz_axis": "towards a neighbouring Te", "isotope": "121Sb", "quadrupole_coupling_size_MHz": 15.4, "highest_NQR_line_MHz": 4.25}, "Te1": {"Vzz_1e21_V_per_m2": 9.13, "asymmetry": 0.19}, "Te2": {"Vzz_1e21_V_per_m2": -9.22, "asymmetry": 0.25}}}, "structure": {"cell": {"a": 7.293, "b": 4.213, "c": 7.269, "beta": 109.53}, "sites": [["Ag", "1a", 0, 0, 0], ["Ag", "1e", 0.5, 0.5, 0], ["Ge", "1f", 0, 0.5, 0.5], ["Sb", "1g", 0.5, 0, 0.5], ["Te", "2m", 0.2444, 0, 0.7535], ["Te", "2n", 0.24, 0.5, 0.2422]], "relaxed_in": "r²SCAN+rVV10", "starting_structure": "a calculated one from the Alexandria database"}, "ground_state": {"method": "r²SCAN+rVV10", "program": "dft", "energy_above_hull_meV_per_atom": 18, "magnetic_order": "none"}, "notes_on_the_results": {"notes": ["At Sb, a coarser mesh of k-points changes the gradient by 8%.", "By Löwdin's projections, Sb's p orbital along the axis of Vzz holds 0.93 electrons, and the two across it 0.93 each on average. These counts move charge from anions to cations, so they compare only between sites with like neighbours, and to about 0.03 electron. In our tests an imbalance of under 0.2 electron followed the gradient poorly.", "At Ag1, Ag2, Ge, Te1 and Te2, a coarser mesh of k-points may change the gradient by up to a quarter, or by 0.04 × 10²¹ V/m² where it is small.", "Where the asymmetry is near 1, Vzz's sign and axis say little."]}, "run_times": {"this_property": ["r²SCAN+rVV10 single point with electric field gradients, 2 runs (8 atoms): 21 s (960 k-points) and 46 s (1,936 k-points) on 16 vCPUs (AMD EPYC).", "r²SCAN+rVV10 single point (8 atoms, 420 k-points): 16 s on 16 vCPUs (AMD EPYC).", "Together these used 22 vCPU-minutes."]}}